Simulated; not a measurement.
{"formula": "MnGa2Se4", "space_group": "P-42m", "property": "surface energy and band edges", "of": {"face": "(1 1 0)", "termination": "half a plane of MnSe2, with Se at 1.78 Å beneath it as cut"}, "method": {"name": "r²SCAN+rVV10 on a slab, with HSE06 for the band edges that are marked so", "program": "dft", "known_error": "Magnets with a gap are untested, and on ten faces of other crystals ionisation energies were on average 0.8 eV too low in r²SCAN and 0.4 eV off in HSE06, and up to 1.7 and 1.1 too low."}, "notes": ["The slab was started in the crystal's magnetic order, and no other was tried at the face.", "The band edges are the crystal's own, and leave out the face's states in the gap.", "The moments are sizes, for each element's outermost atoms, however deep those lie. Each is within a sphere whose radius is about 0.4 of its atom's shortest bond, so a change in that bond at the face changes the value by that alone.", "The cut leaves half of one plane on each side, and a face that ends in a whole plane can have very different values.", "The cut breaks 4.5 Ga–Se (2.42 Å) and 2.2 Mn–Se (2.52 Å) bonds per nm², for the two new faces together.", "The slab's atoms weren't shaken in DFT, so any distortion that orders the orbitals at the face may have been missed. In our tests with a U on six faces whose ions have a choice of orbitals, shaking lowered two surface energies, by 12 and 23%.", "The slab is bare and stoichiometric. A learned potential (PET-OMat) chose its cut and starting positions, from which r²SCAN+rVV10 relaxed it, with its middle held. A reconstruction may have been missed.", "The remaining notes are on the crystal's structure and ground state.", "Without a U, the gap in r²SCAN+rVV10 of a compound with moments on an open d shell can be several times too narrow.", "r²SCAN+rVV10 can choose the wrong magnetic order, or give one to a crystal that really has none."], "caution": "The crystal's structure or ground state is in some doubt; see the notes after the results.", "structure": {"cell": {"a": 5.443, "c": 5.796}, "sites": [["Mn", "1a", 0, 0, 0], ["Ga", "2f", 0.5, 0, 0.5], ["Se", "4n", 0.2687, 0.2687, 0.2469]], "relaxed_in": "r²SCAN+rVV10", "starting_structure": "a calculated one from the Alexandria database", "slab": {"atoms": 84, "thickness_A": 23.1, "surface_cell": {"a": 5.8, "b": 15.4, "gamma": 90.0}}}, "values": {"surface_energy_J_per_m2": 0.66, "ionisation_energy_eV": 6.12, "electron_affinity_eV": 4.95, "ionisation_energy_hse06_eV": 6.59, "electron_affinity_hse06_eV": 4.75, "gap_at_face_eV": 0.65, "filled_surface_states_above_valence_top_eV": 0.51, "tensile_surface_stress_averaged_over_directions_N_per_m": 0.4, "outer_atoms_move_out_from_slab_middle_A": {"Mn": -0.33, "Se": -0.02}, "moment_within_spheres_of_topmost_atoms_μB": {"Mn": 4.22}, "their_moment_within_spheres_in_the_crystal_μB": {"Mn": 4.24}}, "ground_state": {"method": "r²SCAN+rVV10", "program": "dft", "energy_above_hull_meV_per_atom": 11, "magnetic_order": "antiferromagnetic"}, "notes_on_the_results": {"notes": ["The remaining notes are on the crystal's structure and ground state.", "The crystal lies 11 meV per atom above another structure of this formula, a measured one (COD 7222755) in space group I-4."]}, "run_times": {"this_property": ["The learned potential PET-OMat, first guess at the structure, which DFT may not use (14 atoms): 13 s on 4 vCPUs (AMD EPYC).", "The learned potential PET-OMat, screening and relaxations of candidate slabs, 4 runs (at most 96 atoms): from 71 s (1 face) to 6.4 min (13 faces) on 16 vCPUs (AMD EPYC), summing to 11 min.", "r²SCAN+rVV10 relaxation in a fixed cell, 6 runs (spin-polarised, cell with vacuum): from 60 s (28 atoms, 9 k-points, 5 steps) to 4.8 min (84 atoms, 8 k-points, 7 steps) on 16 vCPUs, summing to 14 min.", "r²SCAN+rVV10 single point, 17 runs (spin-polarised): from 21 s (14 atoms, 96 k-points) to 11 min (70 atoms, 36 k-points, cell with vacuum) on 16 vCPUs, summing to 46 min.", "r²SCAN+rVV10 single point, 2 runs (14 atoms, spin-polarised): 25 s (48 k-points) and 59 s (63 k-points) on 4 vCPUs (Intel Xeon).", "r²SCAN+rVV10 single point with band energies, 3 runs (spin-polarised, cell with vacuum): from 1.7 min (42 atoms, 16 k-points, bands at 16 k-points) to 7.5 min (70 atoms, 9 k-points, bands at 14 k-points) on 16 vCPUs, summing to 14 min.", "r²SCAN+rVV10 single point with band energies (14 atoms, 36 k-points, bands at 1 k-point, spin-polarised): 21 s on 4 vCPUs (Intel Xeon).", "HSE06 single point with band energies (14 atoms, 36 k-points, bands at 1 k-point, spin-polarised): 51 s on 16 vCPUs (Intel Xeon).", "HSE06 single point, 3 runs (spin-polarised, cell with vacuum): from 2.6 min (28 atoms, 9 k-points) to 9.8 min (56 atoms, 6 k-points) on 16 vCPUs, summing to 20 min.", "Together these used 28 vCPU-hours.", "These runs were for 5 cuts of its faces together."]}}